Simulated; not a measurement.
{"formula": "BiPaS3", "space_group": "P2_1/m", "property": "band gap", "method": {"name": "HSE06, without phonons or spin–orbit coupling, but for the values that name the coupling", "program": "dft", "known_error": "In our three tests on gaps that end in an empty f level, HSE06 without spin–orbit coupling lay 0 to 1.1 eV above the measured optical gap."}, "notes": ["The change that spin–orbit coupling makes to the gap is from HSE06 made self-consistent with it.", "Coordinates of k are in the reciprocal axes of the conventional cell.", "The remaining notes are on the crystal's structure and ground state.", "Few compounds of Pa have been made, so a missing competing phase is likelier than usual."], "caution": "Some of these results are doubtful; see the notes after them.", "structure": {"cell": {"a": 7.406, "b": 3.953, "c": 8.869, "beta": 108.54}, "sites": [["Bi", "2e", 0.1591, 0.25, 0.0684], ["Pa", "2e", 0.7153, 0.25, 0.4004], ["S", "2e", 0.0935, 0.25, 0.3946], ["S", "2e", 0.2838, 0.25, 0.8205], ["S", "2e", 0.5588, 0.25, 0.6457]], "relaxed_in": "r²SCAN+rVV10", "starting_structure": "a calculated one from the Alexandria database"}, "values": {"band_gap_eV": 0.43, "gap_type": "indirect", "valence_top_at": "Γ", "conduction_bottom_at": "zone-boundary point k = (0.5, 0, −0.5)", "least_direct_gap_eV": 0.51, "least_direct_gap_at": "zone-boundary point k = (0, 0, 0.5)", "band_gap_with_spin_orbit_eV": 0.0}, "ground_state": {"method": "r²SCAN+rVV10", "program": "dft", "energy_above_hull_meV_per_atom": 44, "band_gap_eV": 0.06, "band_gap_with_spin_orbit_eV": 0.0, "magnetic_order": "none"}, "notes_on_the_results": {"notes": ["With the coupling, any gap is under 0.05 eV.", "The remaining notes are on the crystal's structure and ground state.", "Spin–orbit coupling takes the ground state's density of states at the Fermi level from 0.00 to 0.95 per eV per atom."]}, "run_times": {"this_property": ["HSE06 single point with band energies, 8 runs (10 atoms): from 87 s (30 k-points, bands at 7 k-points) to 3.7 min (70 k-points, bands at 10 k-points) on 16 vCPUs, summing to 17 min.", "HSE06 single point, 3 runs (10 atoms): from 42 s (30 k-points) to 48 s (48 k-points) on 16 vCPUs, summing to 2.2 min.", "HSE06+SOC single point with band energies (10 atoms, 48 k-points, bands at 1 k-point): 9.7 min on 16 vCPUs (Intel Xeon).", "Together these used 7.7 vCPU-hours."]}}